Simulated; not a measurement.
{"material": "amorphous Al₆₁Ti₂₉La₁₀ oxide", "nominal_atomic_percent": {"Al": 23.06, "La": 3.78, "O": 62.19, "Ti": 10.96}, "how_its_cells_were_made": "The learned potential PET-MAD-S 1.6 cooled 6 melts of about 100 atoms (starting temperature 3200 to 3800 K) at 70 to 84 K/ps, with its pressure corrected to DFT's, to 45% of their starting temperature, and then to 300 K in a few ps. VASP, in r²SCAN+rVV10 without spin, then relaxed each glass's atoms and volume at 0 K. Springs kept the hot anions from pairing. So fast a quench leaves more disorder than a real glass has, and the composition may really crystallise or unmix.", "cell": "Number 1 of 6. One cell's values scatter about the glass's.", "atoms_in_the_cell": {"Al": 24, "La": 4, "O": 64, "Ti": 11}, "structure": {"method": "A learned potential's quench, last relaxed in r²SCAN+rVV10 by our DFT code.", "cubic_cell_side_angstrom": 10.498, "positions_angstrom": {"Al": [[5.01, 9.83, 3.1], [7.92, 3.12, 0.66], [2.4, 8.06, 4.02], [6.26, 9.9, 7.98], [9.89, 1.27, 2.75], [9.8, 9.21, 3.66], [2.1, 9.31, 7.31], [5.45, 0.99, 5.52], [0.35, 0.85, 7.99], [7.22, 1.42, 2.91], [2.9, 6.3, 1.43], [2.25, 0.19, 2.49], [8.88, 3.9, 3.74], [7.23, 7.33, 2.92], [6.52, 5.21, 4.99], [3.59, 5.58, 4.23], [3.63, 10.23, 0.03], [3.53, 1.11, 8.13], [2.76, 6.86, 6.47], [0.36, 5.53, 5.38], [5.22, 1.71, 0.81], [3.81, 7.62, 9.33], [5.78, 4.63, 2.03], [8.6, 0.23, 6.05]], "La": [[7.68, 3.07, 7.32], [0.97, 3.32, 0.6], [1.43, 2.09, 5.26], [0.54, 8.73, 10.13]], "O": [[10.19, 6.85, 6.25], [3.11, 2.73, 7.4], [6.96, 1.41, 1.13], [9.45, 9.35, 5.36], [7.92, 9.78, 7.38], [0.95, 2.43, 8.75], [3.02, 5.19, 7.17], [10.15, 2.68, 3.72], [3.35, 6.87, 3.03], [2.34, 8.56, 5.73], [5.98, 5.32, 6.7], [9.76, 1.4, 6.7], [0.64, 4.12, 6.43], [9.93, 6.89, 0.72], [4.54, 0.21, 1.54], [0.8, 8.01, 3.17], [7.55, 7.34, 6.91], [4.17, 1.41, 9.88], [6.27, 3.88, 0.38], [3.24, 9.48, 3.32], [7.05, 7.41, 9.9], [4.36, 5.36, 1.15], [10.02, 0.31, 9.46], [5.22, 4.81, 3.81], [2.93, 9.99, 8.85], [2.99, 3.9, 4.5], [7.24, 1.25, 5.72], [2.43, 1.94, 2.79], [4.87, 6.16, 9.07], [9.98, 5.31, 3.82], [0.5, 5.03, 9.18], [2.61, 7.67, 8.01], [1.38, 5.45, 1.83], [0.35, 9.33, 7.72], [9.52, 7.39, 8.79], [6.76, 6.93, 4.57], [7.11, 5.77, 2.2], [2.58, 7.37, 0.11], [8.54, 0.32, 3.33], [7.96, 4.25, 5.17], [4.28, 6.81, 5.48], [5.51, 9.45, 4.97], [8.08, 2.31, 9.5], [2.9, 4.11, 9.77], [9.24, 4.35, 0.58], [5.71, 1.01, 3.64], [7.97, 5.17, 8.67], [5.09, 0.58, 7.3], [1.94, 0.61, 7.04], [6.2, 8.67, 2.29], [8.44, 9.47, 0.69], [2.01, 10.3, 0.81], [6.7, 10.32, 9.62], [3.68, 1.23, 4.93], [8.89, 7.84, 2.99], [4.82, 2.93, 2.05], [5.4, 3.53, 8.44], [0.57, 0.05, 3.22], [4.74, 8.8, 10.29], [7.71, 3.14, 2.66], [1.94, 6.21, 4.97], [9.57, 1.75, 1.12], [5.34, 2.93, 5.67], [5.43, 8.32, 7.65]], "Ti": [[10.4, 6.55, 2.43], [9.43, 5.73, 9.76], [4.66, 4.53, 9.92], [9.37, 8.15, 7.09], [5.77, 7.89, 5.83], [1.68, 4.01, 8.05], [6.65, 8.85, 0.34], [6.73, 6.47, 8.26], [8.46, 0.6, 10.29], [4.05, 2.59, 3.73], [4.49, 3.94, 6.93]]}}, "density": {"method": "The volume that VASP's r²SCAN+rVV10 gave after the learned potential's quench.", "known_error": "It was 4% from the measured density (root mean square) in 45 oxide glasses and dense films.", "g_per_cm3": 3.95}, "thermal_conductivity": {"method": "Calculated by the harmonic theory of Allen and Feldman, in r²SCAN+rVV10 without spin, by our plane-wave PAW DFT code. That relaxed the cell's atoms again at its volume, to 0.003 eV/Å, and found its force constants by perturbation theory, at 500 eV and Γ. They were interpolated to 4×4×4 wavevectors, with the long-ranged forces of the Born charges. A mode's diffusivity sums its couplings to the others by the heat flux, and we gave that sum's delta function a Gaussian's standard deviation of 1.3 meV, which is four spacings of the lower half of the modes. The modes have Bose–Einstein statistics, and the structure is frozen at every temperature. Anharmonicity, the long free paths of sound waves, any electrons' heat and a film's interfaces are left out.", "known_error": "It usually reads low, and it failed its check on films. For about 55 bulk oxide glasses at room temperature, it gave a median 0.8 of the measured value, and 0.65 to 1.1 for eight in ten. About a quarter of those were measured as diffusivities, which we multiplied by our own heat capacities. For 19 oxide and nitride films the median was 0.8 too, but that range was 0.5 to 1.6, and it predicted the changes between one laboratory's films no better than assuming none. In–Zn and In–Ga–Zn oxides read 0.45 to 0.75, and no oxide of Hf or Zr could be checked. Other temperatures are nearly unchecked, and the cold values can be much lower still, as Si₃N₄'s was at 100 K.", "at_300_k_w_per_m_k": 1.29, "along_x_y_and_z_at_300_k_w_per_m_k": [1.19, 1.34, 1.35], "by_temperature_w_per_m_k": {"100 K": 0.524, "150 K": 0.808, "200 K": 1.02, "250 K": 1.18, "300 K": 1.29, "400 K": 1.44, "500 K": 1.53, "600 K": 1.58}}, "dielectric_response": {"method": "Perturbation theory in r²SCAN+rVV10 by our DFT code, on a shifted 2×2×2 mesh, with the ions' part from the harmonic modes at Γ. One soft mode can dominate that part in a cell.", "known_error": "These weren't themselves checked against measurements. In 356 oxide cells both constants were a median 2% above those of a method in VASP, whose static constant erred by about 25% against measured oxides. That one was 1.6 to 1.8 times too high for five of nine films with much La or Zr, and only 0.4 to 0.6 of the four highest measured constants, those of Nb₂O₅, SrTa₂O₆, LaLuO₃ and a bismuth borate.", "electronic_dielectric_constant": 3.83, "static_dielectric_constant": 17.8, "mean_born_charges_e": {"Al": 2.99, "La": 4.12, "O": -2.18, "Ti": 4.67}}, "run_times": ["r²SCAN+rVV10 relaxation, perturbation theory with a field and Allen–Feldman sums in our DFT code (103 atoms): 550 s on 16 vCPUs (AMD EPYC)."]}